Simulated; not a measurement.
{"formula": "RbLiCoCl4", "space_group": "P2_1/m", "property": "effective masses", "method": {"name": "r²SCAN+U+rVV10 without spin–orbit coupling or phonons, as the bare bands' conductivity masses, averaged over each edge's carriers at 300 K", "program": "The DFT code and BoltzTraP2 26.3.1"}, "notes": ["A carrier's mass is the harmonic mean over directions.", "The distance to the next band is the least at one k-point, among the states within 0.1 eV of the edge.", "The moments are held in their order, which a real crystal may have lost at 300 K. Another order, even of nearly the same energy, can halve or double a heavy mass.", "Values are capped at 50 mₑ. A heavier mass is only rough, and the interpolation's noise can make it far too light.", "These masses can depend strongly on the U, and with the same U two codes differed by a quarter in one of our tests. Real carriers in such a crystal may hop as small polarons, which are left out.", "Coordinates of k are in the reciprocal axes of the conventional cell.", "The remaining notes are on the crystal's structure and ground state.", "In our tests on five chlorides and bromides, the gap in r²SCAN with a U was up to 1.5 eV too narrow.", "r²SCAN+U+rVV10 can choose the wrong magnetic order, or give one to a crystal that really has none."], "caution": "Some of these results are doubtful; see the notes after them.", "values": {"electron_mass_mₑ": "over 50", "electron_masses_by_direction_mₑ": {"along b": 34, "at 12° from [101]": "over 50", "at 10° from [10−1]": "over 50"}, "electron_density_of_states_mass_mₑ": 17, "effective_density_of_conduction_states_at_300_K_per_cm3": 1.8e+21, "conduction_bottom_at": "zone-boundary point k = (0.5, 0, 0)", "distance_to_the_next_conduction_band_of_its_spin_eV": 0.12, "hole_mass_mₑ": 3.7, "hole_masses_by_direction_mₑ": {"along b": 1.3, "at 4° from c": 39, "at 4° from the normal to the bc plane": "over 50"}, "hole_density_of_states_mass_mₑ": 7.0, "effective_density_of_valence_states_at_300_K_per_cm3": 4.7e+20, "valence_top_at": "zone-boundary point k = (0, 0, 0.5)", "distance_to_the_next_valence_band_of_its_spin_eV": 0.12}, "structure": {"cell": {"a": 5.954, "b": 6.89, "c": 8.697, "beta": 103.62}, "sites": [["Rb", "2e", 0.2771, 0.25, 0.4147], ["Li", "2e", 0.6367, 0.25, 0.0069], ["Co", "2e", 0.1373, 0.25, 0.8101], ["Cl", "2e", 0.0374, 0.25, 0.0439], ["Cl", "2e", 0.8399, 0.25, 0.5948], ["Cl", "4f", 0.3945, 0.0056, 0.7961]], "relaxed_in": "r²SCAN+U+rVV10 (U = 2.3 eV on Co)", "starting_structure": "a calculated one from the Alexandria database"}, "ground_state": {"method": "r²SCAN+U+rVV10", "program": "dft", "energy_above_hull_meV_per_atom": 51, "magnetic_order": "antiferromagnetic"}, "notes_on_the_results": {"notes": ["Electrons, whose edge lies at the zone-boundary point k = (0.5, 0, 0): 33.8 mₑ along b, 55 at 12° from [101] and 140 at 10° from [10−1], with a harmonic mean of 55. Their density-of-states mass, with all bands and valleys, is 17.3 mₑ. At the edge's own wavevector, the next band of its spin lies 0.18 eV higher. Among the states within 0.1 eV of the edge, that vertical distance falls to about 0.12 eV.", "Holes, whose edge lies at the zone-boundary point k = (0, 0, 0.5): 1.31 mₑ along b, 39.1 at 4° from c and 59 at 4° from the normal to the bc plane, with a harmonic mean of 3.71. Their density-of-states mass, with all bands and valleys, is 7.01 mₑ. At the edge's own wavevector, the next band of its spin lies 0.45 eV lower. Among the states within 0.1 eV of the edge, that vertical distance falls to about 0.12 eV."], "on_the_method": {"known_error": "We have no test on magnets or on bands as narrow as its electrons' and holes', whose masses depend strongly on the functional and the U, and whose real carriers often hop as small polarons."}}, "run_times": {"this_property": ["r²SCAN+U+rVV10 single point with band energies, 5 runs (14 atoms, 120 k-points, spin-polarised): from 33 s (bands at 50 k-points) to 1.7 min (bands at 320 k-points) on 16 vCPUs (Intel Xeon), summing to 5.6 min.", "BoltzTraP2, band interpolation and Boltzmann transport (14 atoms, 14 bands, 532 irreducible k-points): 6 s on 4 vCPUs (Intel Xeon).", "Together these used 91 vCPU-minutes."]}}